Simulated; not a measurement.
{"formula": "HgCd(SeCN)4", "space_group": "I-4", "property": "orbital make-up of the electronic states", "method": {"name": "r²SCAN, with Löwdin's projections of the states", "program": "our DFT code", "known_error": "In our tests on 61 crystals, our DFT code and VASP agreed within 0.05 eV on a centre and 1 point on a share nine times in ten, but another choice of orbitals often changes a share by 10 to 60% of itself, and typically moves a centre by 0.1 eV, or by 0.3 for an early metal's d and 0.7 for a metal's p."}, "notes": ["Our DFT code projects the states on free atoms' orbitals, made orthogonal by Löwdin's method, and our own script averages over energy, so counts and shares are approximate.", "A shell's centre is the mean energy of the middle 80% of its filled states, over all its element's atoms, and its marks are the means around their 10% and 90% points. Its count includes its share of the bonds, so a formally empty shell has one too.", "What a shell has below the lowest energy that is counted, as in the 2s bands of N, O and F, is left out, so its count can be short.", "In our tests against measurement (in arXiv:1505.05245 and arXiv:2007.11150), r²SCAN put the d states of Zn and Cd 1.6 to 3.2 eV too high.", "Energies are from the valence-band top, and states are counted down to −12 eV, or −17 for Hg 5d and Cd 4d. A shell may have gaps between its marks, so its centre is a mean and needn't be a level. Weight in a distant band can pull a mark far out, and the centre too.", "The shares of the highest filled and the lowest empty state are means over any states that are degenerate with them. Those within 0.3 eV can differ, since a flatter band nearby can outweigh that state.", "These states are calculated without spin–orbit coupling, which would split Hg 5d and Se 4p.", "The remaining notes are on the crystal's structure and ground state.", "The gap in r²SCAN is typically 20 to 30% too narrow, by our tests."], "caution": "Some of these results are doubtful; see the notes after them.", "structure": {"cell": {"a": 11.777, "c": 4.634}, "sites": [["Hg", "2a", 0, 0, 0], ["Cd", "2c", 0, 0.5, 0.25], ["C", "8g", 0.0777, 0.272, 0.872], ["N", "8g", 0.0488, 0.354, 0.9908], ["Se", "8g", 0.1239, 0.1476, 0.6812]], "relaxed_in": "r²SCAN", "starting_structure": "a calculated one from the Materials Project"}, "values": {"filled_shells": {"Hg 5d": {"electrons_per_atom": 10.0, "centre_eV": -5.81, "lower_mark_eV": -6.6, "upper_mark_eV": -4.7}, "Cd 4d": {"electrons_per_atom": 9.9, "centre_eV": -7.57, "lower_mark_eV": -8.5, "upper_mark_eV": -4.7}, "C 2p": {"electrons_per_atom": 2.1, "centre_eV": -4.02, "lower_mark_eV": -5.6, "upper_mark_eV": -3.5}, "N 2p": {"electrons_per_atom": 3.8, "centre_eV": -3.98, "lower_mark_eV": -7.6, "upper_mark_eV": -0.7}, "Se 4p": {"electrons_per_atom": 4.2, "centre_eV": -1.85, "lower_mark_eV": -6.1, "upper_mark_eV": -0.2}}, "shares_within_0.3_eV_of_the_valence_band_top_percent": {"Se 4p": 79, "N 2p": 16, "Hg 5d": 2, "C 2p": 1, "the rest": 2}, "shares_within_0.3_eV_of_the_conduction_band_bottom_percent": {"Se 4p": 28, "N 2p": 12, "C 2p": 8, "the rest": 52}, "shares_of_the_highest_filled_state_percent": {"Se 4p": 78, "N 2p": 15, "Hg 5d": 4, "C 2p": 1, "the rest": 1}, "shares_of_the_lowest_empty_state_percent": {"Se 4p": 28, "N 2p": 10, "C 2p": 6, "the rest": 57}}, "ground_state": {"method": "r²SCAN", "program": "our DFT code", "energy_above_hull_meV_per_atom": 392, "magnetic_order": "none"}, "notes_on_the_results": {"notes": ["The rest of the states lies in shells that aren't named, such as most elements' outer s, or in no orbital, as between the atoms. At the conduction-band bottom it is so large that the named shells are a poor description. Most metals' empty p shells aren't projected on, so their neighbours' counts and shares take in part of that weight."]}, "run_times": {"this_property": ["Our DFT code, r²SCAN single point with density of states (14 atoms, 6×6×6 k-mesh, 13×13×13 k-mesh for the density of states): 98 s on 16 vCPUs (AMD EPYC)."]}}